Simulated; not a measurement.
{"material": "amorphous Ba₂Ga₂O₅ on GaN", "family": "amorphous insulators on GaN and silicon carbide", "design": {"channel": "GaN", "host": "Ga", "guest": "Ba", "share": 0.5, "nitrogen": 0}, "what": "one cell of amorphous Ba₂Ga₂O₅", "formula": "Ba24Ga24O60", "method": "Quenched from the melt with the learned potential PET-MAD, which also gave the vibrations, and relaxed with its cell in r²SCAN (our DFT code). The gap with vibrations is from one snapshot, so its difference from the gap at rest is noisy. A gap is at Γ. It passes over one filled level for every 20 anions, and up to as many empty ones that are spread over fewer than ten atoms. The optical permittivity is from r²SCAN in VASP.", "check_against_measurements": {"summary": "Barriers for holes were compared with 18 photoemission values from three groups, mostly of simple oxides on GaN. A change of insulator within one group's values was 0.63 eV off, against 1.03 eV for predicting no change, but among the metal oxides alone it was hardly better than predicting no change. Barriers for electrons failed the same check (1.6 eV off, no better than no change), and oxynitrides, the interface's own dipole and the other properties are unchecked.", "properties": {"barrier for holes": {"bar": "missed, with an error in a change of 0.63 eV, where 0.5 was allowed and predicting no change gives 1.03", "least_change_taken_as_resolved": "0.65 eV"}}, "failed": {"barrier for electrons": "an error in a change of 1.63 eV, against a bar of 0.50 and 1.60 for predicting no change"}}, "known_limit": "Against 12 measured cases on GaN and SiC, ten of this method's conduction edges were within about 0.8 eV, as often high as low. MgO's was about 3 eV too low, and that of an oxide of Al and Ti 1.5 eV too high. So a change in the barrier for electrons between insulators was no better than predicting none.", "caveats": ["By our own rule, a cell is partly crystallised if its cations' strongest Bragg peak is over half a perfect crystal's. Glassy ones have 0.15 to 0.4 of it, and some lie between.", "The hybrid's gaps of these glasses can miss those of real films by about 2 eV either way. Silica's is 9.9 eV against a measured 8.9 (Afanas'ev and Stesmans, 2000), and MgO's barriers on GaN are 2.3 eV for holes and 0.1 for electrons, against a measured 1.2 and 2.8 (Supardan and colleagues, 2019)."], "quench_ps": 14.4, "partly_crystallised": false, "density_g_cm3": 4.971, "optical_permittivity_zz": 3.214, "gap_ev": {"r2scan": 2.655, "hse06": 3.598, "dielectric_dependent_pbe0": 4.851, "dielectric_dependent_pbe0_with_vibrations": 4.721}, "cations": {"Ba": {"anions_around": 5.792, "median_bond_angstrom": 2.722}, "Ga": {"anions_around": 4.083, "median_bond_angstrom": 1.859}}, "largest_force_left_ev_angstrom": 0.036, "structure_from_learned_potential": {"lattice_angstrom": [[12.618, 0.0, 0.0], [0.0, 12.618, 0.0], [0.0, 0.0, 12.618]], "sites_fractional": [["O", 0.6658, 0.0458, 0.5567], ["O", 0.2599, 0.406, 0.0306], ["O", 0.4416, 0.305, 0.1642], ["Ga", 0.4686, 0.1486, 0.7757], ["O", 0.4541, 0.7131, 0.9866], ["O", 0.9544, 0.9024, 0.0525], ["Ga", 0.5199, 0.9892, 0.2142], ["Ga", 0.2724, 0.7055, 0.4399], ["Ba", 0.6497, 0.3684, 0.6258], ["O", 0.0667, 0.2007, 0.609], ["Ba", 0.8861, 0.5407, 0.5272], ["O", 0.6749, 0.6315, 0.0042], ["O", 0.8851, 0.2025, 0.9453], ["Ga", 0.361, 0.3824, 0.6892], ["Ga", 0.7528, 0.1989, 0.8609], ["O", 0.8006, 0.7652, 0.1298], ["Ba", 0.0795, 0.6923, 0.9716], ["Ga", 0.2078, 0.578, 0.2891], ["O", 0.0528, 0.4475, 0.6187], ["O", 0.3255, 0.5005, 0.2387], ["Ba", 0.1745, 0.3089, 0.2511], ["Ba", 0.4518, 0.686, 0.1977], ["Ba", 0.6195, 0.3989, 0.2698], ["Ga", 0.7064, 0.0372, 0.0544], ["O", 0.058, 0.2979, 0.4251], ["O", 0.8705, 0.5462, 0.1562], ["Ba", 0.2695, 0.0358, 0.0025], ["O", 0.842, 0.4016, 0.3348], ["O", 0.3312, 0.2014, 0.3486], ["O", 0.3974, 0.0633, 0.6845], ["Ba", 0.5404, 0.6428, 0.6542], ["O", 0.4236, 0.7705, 0.7697], ["O", 0.0308, 0.7227, 0.1729], ["O", 0.4655, 0.2838, 0.7082], ["Ga", 0.3423, 0.7329, 0.8877], ["O", 0.3987, 0.5029, 0.6237], ["Ba", 0.2036, 0.5774, 0.6559], ["O", 0.161, 0.1446, 0.1454], ["O", 0.7326, 0.5568, 0.6473], ["Ba", 0.005, 0.8406, 0.4545], ["O", 0.6128, 0.1287, 0.7889], ["O", 0.25, 0.721, 0.2923], ["O", 0.6863, 0.9092, 0.7209], ["Ga", 0.8342, 0.8235, 0.9922], ["Ba", 0.955, 0.0069, 0.8659], ["Ba", 0.7338, 0.7613, 0.3483], ["Ba", 0.3124, 0.8883, 0.6571], ["O", 0.9171, 0.6637, 0.3664], ["O", 0.247, 0.8367, 0.9204], ["O", 0.7394, 0.3366, 0.8196], ["Ga", 0.7004, 0.0554, 0.6993], ["O", 0.5532, 0.1141, 0.2896], ["Ba", 0.9885, 0.0779, 0.2079], ["Ga", 0.8668, 0.4019, 0.1905], ["O", 0.2601, 0.6106, 0.8682], ["O", 0.1904, 0.767, 0.5416], ["Ga", 0.4796, 0.8431, 0.4349], ["Ga", 0.1194, 0.3373, 0.5567], ["O", 0.3891, 0.9487, 0.4686], ["O", 0.6831, 0.1703, 0.99], ["Ga", 0.7419, 0.6258, 0.131], ["Ga", 0.5368, 0.592, 0.9648], ["Ba", 0.2309, 0.1788, 0.7414], ["Ba", 0.3802, 0.4164, 0.4327], ["O", 0.8184, 0.872, 0.5065], ["O", 0.0921, 0.0319, 0.4222], ["O", 0.0863, 0.5141, 0.2453], ["O", 0.4172, 0.7114, 0.4529], ["O", 0.4002, 0.157, 0.9007], ["Ga", 0.976, 0.6094, 0.2468], ["O", 0.3896, 0.0471, 0.177], ["Ba", 0.9364, 0.312, 0.7354], ["Ga", 0.6967, 0.8941, 0.5764], ["O", 0.7568, 0.9415, 0.9541], ["O", 0.5988, 0.8095, 0.5126], ["Ga", 0.9326, 0.8272, 0.1772], ["O", 0.0745, 0.4765, 0.9033], ["O", 0.7482, 0.3528, 0.1159], ["O", 0.2631, 0.3269, 0.5787], ["Ga", 0.8974, 0.3061, 0.4274], ["Ga", 0.2194, 0.4735, 0.904], ["O", 0.8463, 0.3413, 0.5559], ["O", 0.4896, 0.4987, 0.0709], ["Ba", 0.7467, 0.051, 0.3643], ["O", 0.2252, 0.5631, 0.4369], ["Ga", 0.3714, 0.4288, 0.1179], ["O", 0.5581, 0.3352, 0.4476], ["O", 0.8198, 0.1202, 0.7511], ["O", 0.2642, 0.383, 0.7967], ["O", 0.5284, 0.8659, 0.2947], ["O", 0.5912, 0.9602, 0.0931], ["Ba", 0.5394, 0.325, 0.9427], ["Ba", 0.0802, 0.2794, 0.9924], ["Ga", 0.8133, 0.2287, 0.0731], ["Ba", 0.5624, 0.8873, 0.8878], ["O", 0.6495, 0.6083, 0.2407], ["Ba", 0.7764, 0.5502, 0.8459], ["O", 0.7924, 0.1028, 0.1537], ["Ga", 0.0356, 0.1484, 0.4763], ["O", 0.8894, 0.7323, 0.8997], ["O", 0.1148, 0.1147, 0.8797], ["O", 0.9034, 0.1612, 0.4086], ["Ga", 0.4245, 0.181, 0.2396], ["Ba", 0.2585, 0.9902, 0.3231], ["O", 0.8976, 0.9058, 0.2906], ["Ba", 0.4745, 0.1433, 0.5029], ["O", 0.5621, 0.5258, 0.8413], ["O", 0.9472, 0.2865, 0.1527]]}, "structure_after_r2scan": {"lattice_angstrom": [[12.664, 0.077, -0.269], [0.077, 12.003, 0.2], [-0.269, 0.2, 13.038]], "sites_fractional": [["O", 0.6934, 0.0227, 0.5577], ["O", 0.2445, 0.4093, 0.0276], ["O", 0.4321, 0.2956, 0.1425], ["Ga", 0.4757, 0.1446, 0.7563], ["O", 0.4427, 0.7267, 0.9615], ["O", 0.9379, 0.9076, 0.0724], ["Ga", 0.5269, 0.9894, 0.2136], ["Ga", 0.2784, 0.7061, 0.4162], ["Ba", 0.6636, 0.3751, 0.6193], ["O", 0.0898, 0.2092, 0.6104], ["Ba", 0.8938, 0.5818, 0.576], ["O", 0.6657, 0.6455, 0.0081], ["O", 0.8849, 0.1932, 0.9469], ["Ga", 0.3852, 0.3972, 0.6874], ["Ga", 0.7567, 0.1884, 0.8534], ["O", 0.7837, 0.7701, 0.141], ["Ba", 0.0818, 0.6991, 0.0268], ["Ga", 0.2098, 0.5861, 0.2676], ["O", 0.0699, 0.4712, 0.6202], ["O", 0.3255, 0.5021, 0.2254], ["Ba", 0.1746, 0.3143, 0.2604], ["Ba", 0.4519, 0.6941, 0.1849], ["Ba", 0.6131, 0.3736, 0.2575], ["Ga", 0.7019, 0.0363, 0.0534], ["O", 0.0651, 0.3151, 0.4305], ["O", 0.8658, 0.5533, 0.1644], ["Ba", 0.2754, 0.0268, 0.0088], ["O", 0.8229, 0.3682, 0.3195], ["O", 0.3373, 0.2125, 0.3427], ["O", 0.3912, 0.0831, 0.6601], ["Ba", 0.5476, 0.6699, 0.6853], ["O", 0.3433, 0.7761, 0.7545], ["O", 0.0164, 0.7496, 0.2264], ["O", 0.4897, 0.292, 0.7092], ["Ga", 0.3089, 0.7379, 0.8869], ["O", 0.4206, 0.5252, 0.6225], ["Ba", 0.2265, 0.6043, 0.6596], ["O", 0.158, 0.1287, 0.1661], ["O", 0.7265, 0.5668, 0.6718], ["Ba", 0.0051, 0.8283, 0.4414], ["O", 0.617, 0.1064, 0.7771], ["O", 0.253, 0.7356, 0.2707], ["O", 0.6801, 0.8764, 0.7184], ["Ga", 0.8239, 0.8165, 0.0054], ["Ba", 0.9612, 0.9921, 0.8842], ["Ba", 0.7274, 0.7336, 0.3606], ["Ba", 0.2793, 0.9258, 0.6194], ["O", 0.9131, 0.6288, 0.3838], ["O", 0.2281, 0.8279, 0.9647], ["O", 0.7514, 0.3316, 0.8052], ["Ga", 0.7092, 0.0291, 0.7002], ["O", 0.5552, 0.124, 0.28], ["Ba", 0.9778, 0.0893, 0.2261], ["Ga", 0.8571, 0.3999, 0.1868], ["O", 0.2189, 0.612, 0.8761], ["O", 0.2014, 0.7705, 0.5119], ["Ga", 0.4873, 0.8331, 0.4264], ["Ga", 0.1323, 0.3582, 0.5584], ["O", 0.3933, 0.9403, 0.4552], ["O", 0.6808, 0.1713, 0.9753], ["Ga", 0.7294, 0.624, 0.1346], ["Ga", 0.5299, 0.6014, 0.9622], ["Ba", 0.2342, 0.2047, 0.7652], ["Ba", 0.401, 0.4509, 0.437], ["O", 0.8345, 0.806, 0.5363], ["O", 0.1062, 0.0314, 0.4351], ["O", 0.0864, 0.5298, 0.2155], ["O", 0.4238, 0.6943, 0.4156], ["O", 0.4153, 0.1208, 0.8805], ["Ga", 0.9707, 0.6076, 0.2625], ["O", 0.3881, 0.036, 0.1845], ["Ba", 0.9507, 0.3058, 0.7313], ["Ga", 0.7127, 0.8628, 0.5803], ["O", 0.7447, 0.9366, 0.956], ["O", 0.6035, 0.7935, 0.5101], ["Ga", 0.9037, 0.8419, 0.1958], ["O", 0.1051, 0.3846, 0.8461], ["O", 0.7446, 0.3654, 0.0957], ["O", 0.2772, 0.3529, 0.5878], ["Ga", 0.9036, 0.323, 0.4325], ["Ga", 0.2228, 0.4587, 0.8902], ["O", 0.8584, 0.3696, 0.552], ["O", 0.4775, 0.5048, 0.0613], ["Ba", 0.7426, 0.074, 0.3704], ["O", 0.2216, 0.5621, 0.4092], ["Ga", 0.3628, 0.4301, 0.1077], ["O", 0.5657, 0.3321, 0.4413], ["O", 0.8253, 0.0978, 0.7581], ["O", 0.331, 0.3986, 0.816], ["O", 0.5468, 0.8632, 0.2969], ["O", 0.5813, 0.9661, 0.0893], ["Ba", 0.5251, 0.325, 0.9305], ["Ba", 0.0785, 0.2634, 0.005], ["Ga", 0.8081, 0.2324, 0.0602], ["Ba", 0.5465, 0.912, 0.8894], ["O", 0.6385, 0.5954, 0.2356], ["Ba", 0.7699, 0.5412, 0.8637], ["O", 0.7837, 0.108, 0.1504], ["Ga", 0.0501, 0.1552, 0.484], ["O", 0.8982, 0.7245, 0.9306], ["O", 0.1225, 0.1042, 0.888], ["O", 0.9133, 0.1664, 0.4272], ["Ga", 0.4164, 0.1796, 0.2348], ["Ba", 0.2464, 0.9768, 0.3085], ["O", 0.8649, 0.9153, 0.3075], ["Ba", 0.4761, 0.1444, 0.4909], ["O", 0.5631, 0.5311, 0.8482], ["O", 0.9431, 0.2884, 0.1462]]}, "run_times": ["r²SCAN and HSE06 on the channel's crystal in our DFT code (4 atoms): 11 s on 16 vCPUs (Intel Xeon).", "melt, quench and vibrations of the glass with PET-MAD, 6 runs (108 atoms): 1,733 to 1,853 s each on 4 vCPUs (AMD EPYC).", "r²SCAN relaxation of the glass in our DFT code, 6 runs (108 atoms): 305 to 753 s each on 16 vCPUs (AMD EPYC, Intel Xeon).", "levels of the glass in our DFT code, once with HSE06 and twice with dielectric-dependent PBE0, 6 runs (108 atoms): 420 to 962 s each on 16 vCPUs (AMD EPYC, Intel Xeon).", "melt and quench of the insulator on the channel with PET-MAD, 10 runs (285 atoms): 1,143 to 1,319 s each on 16 vCPUs (AMD EPYC).", "r²SCAN relaxation of the stack in our DFT code, 10 runs (375 atoms): 440 to 1,675 s each on 16 vCPUs (Intel Xeon)."]}